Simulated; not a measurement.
{"formula": "BaTa2F12", "space_group": "P1", "property": "a calculation that gave no result", "of": {"calculation": "a switching path"}, "method": {"name": "a switching path, for the crystal as relaxed in r²SCAN", "program": "The DFT code for the ground state"}, "notes": ["The remaining notes are on the crystal's structure and ground state.", "The gap of a halide in r²SCAN is typically 25 to 35% too narrow, by our tests.", "With spin–orbit coupling a gap in r²SCAN is usually too narrow, so it needn't be nearer the real one than the gap without."], "caution": "The crystal's structure or ground state is in some doubt; see the notes after the results.", "structure": {"cell": {"a": 5.709, "b": 5.693, "c": 8.737, "alpha": 79, "beta": 85.67, "gamma": 62.99}, "sites": [["Ba", "1a", 0, 0, 0], ["Ta", "1a", 0.36, 0.2672, 0.2193], ["Ta", "1a", 0.3335, 0.4611, 0.6353], ["F", "1a", 0.0033, 0.7026, 0.552], ["F", "1a", 0.1276, 0.1259, 0.3004], ["F", "1a", 0.2295, 0.622, 0.2594], ["F", "1a", 0.1741, 0.2533, 0.7581], ["F", "1a", 0.4461, 1.0127, 0.0739], ["F", "1a", 0.2744, 0.6879, 0.7814], ["F", "1a", 0.3807, 0.239, 0.4725], ["F", "1a", 0.5485, 0.4077, 0.0588], ["F", "1a", 0.5295, 0.6024, 0.5055], ["F", "1a", 0.7087, 0.0223, 0.2817], ["F", "1a", 0.651, 0.1984, 0.7484], ["F", "1a", 1.0733, 0.4689, 0.0595]], "relaxed_in": "r²SCAN", "starting_structure": "a calculated one from the Open Quantum Materials Database"}, "ground_state": {"method": "r²SCAN", "program": "dft", "energy_above_hull_meV_per_atom": 25, "magnetic_order": "none"}, "notes_on_the_results": {"notes": ["The polarisation would be the change from a reference, a non-polar structure halfway to the reversed crystal, and each one that DFT was given couldn't be relaxed, or changed too far as it relaxed. The search found only far references, which take a large shear, or a shift of over 1.2 Å for some atom or 0.56 Å as a root mean square. A real crystal may well not switch by so long a route. Of five far references that were found, DFT was given only the nearest two.", "The remaining notes are on the crystal's structure and ground state.", "The crystal's relaxation moved far from the starting structure."]}, "run_times": {"this_calculation": ["The learned potential PET-OMat, screening of polarisation-switching paths (15 atoms, 5 paths): 32 s on 4 vCPUs (Intel Xeon).", "r²SCAN relaxation, 5 runs (15 atoms): from 7 s (50 k-points, 2 steps) to 39 s (40 k-points, 19 steps) on 16 vCPUs (Intel Xeon), summing to 84 s.", "r²SCAN single point (15 atoms, 160 k-points): 20 s on 16 vCPUs (Intel Xeon).", "Together these used 30 vCPU-minutes."]}}